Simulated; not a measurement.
{"series": "CCCH(O)O* → CCCHO* + O*, on the clean faces of conductors", "what_changes": "the face", "about": "These values are gathered from the members' own records, and the series may have further members that aren't given here. A pair of members is compared in the methods that have both. The methods disagree on it if two put it in opposite orders, each by more than any stated margin, and it's otherwise too close to tell if one is within that margin. Signs are counted likewise. A percentage is null where the mean size is within the margin. Agreement between methods doesn't show that they're right.", "quantities": [{"quantity": "the reaction's energy, in eV", "methods_and_checks": ["Plane-wave PAW DFT. rev-vdW-DF2 made the structures and vibrations, from starts that learned potentials proposed, and r²SCAN+rVV10, optB88-vdW and RPBE are single points on those structures. optB88-vdW is close kin to rev-vdW-DF2, so their agreement shows little, and RPBE has no dispersion, so it binds large fragments too weakly. A star marks what is adsorbed. Each fragment is alone in its cell on a clean face, where a film that grows is crowded and rough. Energies are electronic, with no zero-point energy unless they say so. Against 9 binding energies of H, O and small molecules on Ru, Rh and Ir, derived from measurements, the mean absolute error was 0.33 eV (29% of the mean size) in rev-vdW-DF2, 0.49 (43%) in r²SCAN+rVV10, 0.33 (29%) in optB88-vdW and 0.29 (25%) in RPBE. In rev-vdW-DF2, all of them were too strong. RPBE's error is mostly that of NH₃ and two alkanes, which it binds too weakly or not at all. In rev-vdW-DF2, 7 differences between them of over 0.2 eV (0.61 on average) were 25% off, and 100% had the right sign. So rev-vdW-DF2 missed our pass mark (0.2 eV and 25%, with differences under 50% off and 85% right in sign). Trends between faces are barely tested. No measured case had a halogen, a precursor or a large ligand, or was on Mo or a compound."], "members": [{"member": "Ir(100)", "rev-vdW-DF2": -0.79, "r²SCAN+rVV10": -0.78, "optB88-vdW": -0.78, "RPBE": -0.85}, {"member": "Mo(321)", "rev-vdW-DF2": -1.53, "r²SCAN+rVV10": -1.49, "optB88-vdW": -1.5, "RPBE": -1.67}], "agreement": {"margin": 0.05, "all methods but RPBE": {"on_each_member's_sign": {"agree": 2, "disagree": 0}, "on_each_pair's_order": {"agree": 1, "disagree": 0}}, "all methods": {"on_each_member's_sign": {"agree": 2, "disagree": 0}, "on_each_pair's_order": {"agree": 1, "disagree": 0}}, "r²SCAN+rVV10 against rev-vdW-DF2": {"on_each_member's_sign": {"agree": 2, "disagree": 0}, "on_each_pair's_order": {"agree": 1, "disagree": 0}, "mean_difference": 0.025, "mean_absolute_difference_as_percent_of_the_mean_size": 2.2, "mean_absolute_difference_in_changes_between_members_as_percent_of_their_mean_size": 4.1}, "optB88-vdW against rev-vdW-DF2": {"on_each_member's_sign": {"agree": 2, "disagree": 0}, "on_each_pair's_order": {"agree": 1, "disagree": 0}, "mean_difference": 0.02, "mean_absolute_difference_as_percent_of_the_mean_size": 1.7, "mean_absolute_difference_in_changes_between_members_as_percent_of_their_mean_size": 2.7}, "RPBE against rev-vdW-DF2": {"on_each_member's_sign": {"agree": 2, "disagree": 0}, "on_each_pair's_order": {"agree": 1, "disagree": 0}, "mean_difference": -0.1, "mean_absolute_difference_as_percent_of_the_mean_size": 8.6, "mean_absolute_difference_in_changes_between_members_as_percent_of_their_mean_size": 10.8}}}, {"quantity": "the barrier, as the rise from the reactants to the highest of them, the top and the products, in eV", "methods_and_checks": ["Plane-wave PAW DFT. rev-vdW-DF2 made the structures and vibrations, from starts that learned potentials proposed, and r²SCAN+rVV10, optB88-vdW and RPBE are single points on those structures. optB88-vdW is close kin to rev-vdW-DF2, so their agreement shows little, and RPBE has no dispersion, so it binds large fragments too weakly. A star marks what is adsorbed. Each fragment is alone in its cell on a clean face, where a film that grows is crowded and rough. Energies are electronic, with no zero-point energy unless they say so. Against 15 barriers of small molecules on Ru, Rh, Ir and NiAl, derived from measurements (three are those of functionals that match molecular beams, one of them RPBE), the mean absolute error was 0.41 eV (46% of the mean size) in rev-vdW-DF2, 0.50 (55%) in r²SCAN+rVV10, 0.35 (39%) in optB88-vdW and 0.16 (18%) in RPBE. On average rev-vdW-DF2 put the 7 from the gas 0.56 eV (77%) too low, the 5 splittings on the surface 0.29 eV (31%) too low and the 3 recombinations 0.28 eV (22%) too high. In rev-vdW-DF2, 29 differences between them of over 0.2 eV (0.87 on average) were 58% off, and 86% had the right sign. So rev-vdW-DF2 missed our pass mark (0.2 eV and 25%, with differences under 50% off and 85% right in sign). RPBE met it. Trends between faces are barely tested. No measured case had a halogen, a precursor or a large ligand, or was on Mo or a silicide."], "members": [{"member": "Ir(100)", "rev-vdW-DF2": 0.17, "r²SCAN+rVV10": 0.3, "optB88-vdW": 0.15, "RPBE": 0.06}, {"member": "Mo(321)", "rev-vdW-DF2": 0.08, "r²SCAN+rVV10": 0.11, "optB88-vdW": 0.07, "RPBE": 0.07}], "agreement": {"margin": 0.05, "all methods but RPBE": {"on_each_member's_sign": {"agree": 2, "disagree": 0}, "on_each_pair's_order": {"agree": 1, "disagree": 0}}, "all methods": {"on_each_member's_sign": {"agree": 2, "disagree": 0}, "on_each_pair's_order": {"agree": 0, "disagree": 0, "too_close_to_tell": 1}}, "r²SCAN+rVV10 against rev-vdW-DF2": {"on_each_member's_sign": {"agree": 2, "disagree": 0}, "on_each_pair's_order": {"agree": 1, "disagree": 0}, "mean_difference": 0.08, "mean_absolute_difference_as_percent_of_the_mean_size": 64.0, "mean_absolute_difference_in_changes_between_members_as_percent_of_their_mean_size": 111.1}, "optB88-vdW against rev-vdW-DF2": {"on_each_member's_sign": {"agree": 2, "disagree": 0}, "on_each_pair's_order": {"agree": 1, "disagree": 0}, "mean_difference": -0.015, "mean_absolute_difference_as_percent_of_the_mean_size": 12.0, "mean_absolute_difference_in_changes_between_members_as_percent_of_their_mean_size": 11.1}, "RPBE against rev-vdW-DF2": {"on_each_member's_sign": {"agree": 2, "disagree": 0}, "on_each_pair's_order": {"agree": 0, "disagree": 0, "too_close_to_tell": 1}, "mean_difference": -0.06, "mean_absolute_difference_as_percent_of_the_mean_size": 48.0, "mean_absolute_difference_in_changes_between_members_as_percent_of_their_mean_size": 111.1}}}]}